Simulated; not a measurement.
{"formula": "La2FeRu2", "space_group": "Immm", "property": "altermagnetism and spin splitting", "method": {"name": "r²SCAN", "program": "dft", "known_error": "Its classing of a given order agreed with a second analysis for all 137 antiferromagnets in our tests, so it is as sure as the calculated order and structure."}, "notes": ["These values belong to the calculated collinear order, which may well not be the real one, and another order would have others.", "The remaining notes are on the crystal's structure and ground state.", "r²SCAN puts the magnetic metals Cr, Fe and Co too low in energy beside many of their compounds, so one that has been made can seem unstable, most of all where that element is among its competing phases.", "r²SCAN can give a metal moments that are too large, or that the real one lacks, and can choose the wrong order."], "caution": "The crystal's structure or ground state is in some doubt; see the notes after the results.", "structure": {"cell": {"a": 4.029, "b": 6.022, "c": 8.727}, "sites": [["La", "4i", 0, 0, 0.2973], ["Fe", "2b", 0, 0.5, 0.5], ["Ru", "4g", 0, 0.2502, 0]], "relaxed_in": "r²SCAN", "starting_structure": "a calculated one from the Alexandria database"}, "values": {"is_altermagnet": false, "largest_spin_moment_within_a_sphere_μB": 2.98}, "ground_state": {"method": "r²SCAN", "program": "dft", "energy_above_hull_meV_per_atom": 61, "magnetic_order": "antiferromagnetic"}, "notes_on_the_results": {"notes": ["In the calculated order, spins are opposed in all of the Fe–Fe pairs at 4.03 Å and in half at 5.67 Å. The real crystal's pattern can be another.", "It isn't an altermagnet, since a translation takes one spin's atoms to the other's, which makes the two spins' bands the same at every k-point. None of the orders that were searched is one.", "The remaining notes are on the crystal's structure and ground state.", "A non-collinear magnetic order, of which none was calculated, is likely to be lower.", "In its magnetic order, a distortion strains the crystal by up to 1.3% and shifts atoms by up to 0.04 Å, which is averaged out in the structure that is given."]}}